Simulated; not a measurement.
{"formula": "KCd4As3", "space_group": "R-3m", "property": "electric field gradients and quadrupole couplings", "method": {"name": "r²SCAN+rVV10", "program": "dft", "known_error": "In our tests on 74 crystals, 83 quadrupole couplings of various elements lay typically 10% from the measured ones, and within 25% four times in five, though small ones can be far off."}, "notes": ["The gradients are for atoms at rest. Vzz is the tensor's principal value of largest size. A coupling is the size of eQVzz/h, for the isotope's tabulated quadrupole moment Q (Stone, IAEA, INDC(NDS)-0833, 2021). A site's number counts its element's sites in the structure's order."], "caution": "Some of these results are doubtful; see the notes after them.", "structure": {"cell": {"a": 4.474, "c": 35.752}, "sites": [["K", "3a", 0, 0, 0], ["Cd", "6c", 0, 0, 0.1987], ["Cd", "6c", 0, 0, 0.4107], ["As", "3b", 0, 0, 0.5], ["As", "6c", 0, 0, 0.2728]], "relaxed_in": "r²SCAN+rVV10", "starting_structure": "a measured one from the Crystallography Open Database"}, "values": {"sites": {"K": {"Vzz_1e21_V_per_m2": -0.77, "asymmetry": 0.0, "isotope": "39K", "quadrupole_coupling_size_MHz": 1.12, "highest_NQR_line_MHz": 0.562}, "Cd1": {"Vzz_1e21_V_per_m2": -8.05, "asymmetry": 0.0}, "Cd2": {"Vzz_1e21_V_per_m2": 16.2, "asymmetry": 0.0}, "As1": {"Vzz_1e21_V_per_m2": -6.16, "asymmetry": 0.0, "Vzz_axis": "along c", "isotope": "75As", "quadrupole_coupling_size_MHz": 46.3, "highest_NQR_line_MHz": 23.2}, "As2": {"Vzz_1e21_V_per_m2": 2.9, "asymmetry": 0.0, "Vzz_axis": "along c (towards a neighbouring Cd)", "isotope": "75As", "quadrupole_coupling_size_MHz": 21.8, "highest_NQR_line_MHz": 10.9}}}, "ground_state": {"method": "r²SCAN+rVV10", "program": "dft", "energy_above_hull_meV_per_atom": 0, "magnetic_order": "none"}, "notes_on_the_results": {"notes": ["By Löwdin's projections, As1's p orbital along the axis of Vzz holds 1.64 electrons, and the two across it 1.54 each on average; As2's p orbital along the axis of Vzz holds 1.51 electrons, and the two across it 1.56 each on average. These counts move charge from anions to cations, so they compare only between sites with like neighbours, and to about 0.03 electron. In our tests an imbalance of under 0.2 electron followed the gradient poorly.", "At K, Cd1 and Cd2, a coarser mesh of k-points may change the gradient by up to a quarter, or by 0.04 × 10²¹ V/m² where it is small.", "The remaining notes are on the crystal's structure and ground state.", "Learned potentials relaxed some other structures of this formula and put them higher, and DFT didn't calculate them, so one may still be lower.", "The ground state's bands, in r²SCAN+rVV10, touch or overlap only slightly, and that functional can close a real gap."]}, "run_times": {"this_property": ["r²SCAN+rVV10 single point with electric field gradients, 2 runs (8 atoms): 11 s (1,024 k-points) and 19 s (2,700 k-points) on 16 vCPUs (AMD EPYC).", "r²SCAN+rVV10 single point (8 atoms, 578 k-points): 35 s on 4 vCPUs (AMD EPYC).", "Together these used 10 vCPU-minutes."]}}